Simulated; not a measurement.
{"formula": "AgZnAlF6", "space_group": "P-31c", "property": "point defect", "of": {"defect": "Sr on Ag's site"}, "method": {"name": "HSE06 supercell at one k-point, with the atoms held where r²SCAN left them after a search in PBEsol, and corrected for its size", "program": "VASP 6.6.1, with our DFT code for the band gap and the permittivities, and pydefect 0.10.1 for the correction"}, "notes": ["Charges from +1 to −1 were calculated, in a supercell of 72 atoms whose images lie 10.2 Å apart. There, at one mean-value k-point, away from Γ, VASP relaxed nine defect structures with PBEsol, and then, with r²SCAN, the best at each charge that the defect held. A relaxation stops, often at its first step in the second functional, once it is predicted to gain under 4 meV more in the first or 8 meV in the second, and that gain is counted. One that runs out of steps may have up to 50 meV left. The size correction (after Kumagai and Oba) uses a static permittivity of 5.9 to 6.0 by axis.", "Only the nearest neighbours are listed, so longer bonds may be left out.", "The remaining notes are on the crystal's structure and ground state.", "r²SCAN puts Cu's and Ag's filled d levels too high, so such a compound's gap is typically 1 to 2 eV too narrow, and can close."], "caution": "Some of these results are doubtful; see the notes after them.", "values": {"host_band_gap_eV": 4.65, "stable_charges": [1, 0], "further_charges_may_be_stable": true, "transition_levels": [{"charges": "+1/0", "above_valence_band_eV": 4.44, "below_conduction_band_eV": 0.21, "kind": "shallow donor"}]}, "structure": {"cell": {"a": 5.159, "c": 10.248}, "sites": [["Ag", "2b", 0, 0, 0], ["Zn", "2c", "1/3", "2/3", 0.25], ["Al", "2d", "2/3", "1/3", 0.25], ["F", "12i", 0.0313, 0.3894, 0.6501]], "relaxed_in": "r²SCAN", "starting_structure": "a calculated one from the Alexandria database"}, "ground_state": {"method": "r²SCAN", "program": "our DFT code", "energy_above_hull_meV_per_atom": 32, "magnetic_order": "none"}, "notes_on_the_results": {"notes": ["VASP then ran HSE06 on two of the defect's structures and on the perfect cell, with the atoms held. Those are the states that were stable in r²SCAN or might become so, and the hybrid hasn't tested any other charge. The valence-band top is the perfect cell's highest level, moved by r²SCAN's step from its k-point to the true top, and the gap of 4.6 eV is HSE06's by our DFT code.", "As the Fermi level rises through the gap, the defect's charge goes from +1 to 0. (+1/0) is shallow: no deeper state of its electron was found, and a hydrogen-like model with a calculated band mass of 0.54 free-electron masses binds it by roughly 0.21 eV. No negative state was found to be stable in the gap (but no starting structure put a second electron into the first one's distortion).", "Counting from the valence-band top, the study from r²SCAN's energies, in the same gap, has (+1/0) at 4.50 eV. That study's energy at a charge of 0 isn't plain r²SCAN's, whose self-interaction tends to spread a carrier. The trapped electron's energy is taken from its orbital, as calculated in the same structure without that carrier. Not all of that study's levels are settled.", "At a charge of +1, it has 6 F at 2.45 Å, where Ag had 6 F at 2.47 Å.", "In HSE06 some of the charge is in a band at a charge of 0, so that state is left out.", "At a charge of −1 the extra electrons spread widely from each of the search's usual starting structures that settled in PBEsol, whose conduction band lies too low. So three distorted starting structures were relaxed again at a k-point where that band lies 0.96 eV higher. None gave a settled structure with those electrons localised in the gap. A DX centre isn't ruled out.", "These further numbers aren't settled. A state at a charge of 0 isn't counted, since some of the charge is in a band. If it is counted, then by HSE06's own states, at +1 and 0, (+1/0) lies 0.56 eV inside the conduction band. The energy of so spread an electron depends on the cell. At its one k-point, the perfect crystal's lowest empty level lies 0.38 eV above the conduction-band bottom, and the electron gains up to 0.14 eV by exchange with itself.", "A shallow level's depth isn't the hybrid's own, since the model takes its mass and permittivity from the study in r²SCAN. HSE06 often makes so wide a gap too narrow, by a few tenths of an eV or, in the widest, by over 2 eV, so levels may lie further from one edge or both than is given, and one just inside the true gap may be missed."], "on_the_method": {"known_error": "Twenty donors' levels were 0.13 eV from measured ones on average, but the eight deeper than 0.1 eV were 0.3 off and the worst 1.2."}}, "run_times": {"this_property": ["Our DFT code, r²SCAN single point, 2 runs (18 atoms): 7 s (48 k-points) and 13 s (196 k-points) on 4 vCPUs (AMD EPYC).", "Our DFT code, HSE06 single point with band energies (18 atoms, 32 k-points, bands at 2 k-points): 34 s on 16 vCPUs (Intel Xeon).", "Our DFT code, r²SCAN single point with band energies (18 atoms, 108 k-points, bands at 4 k-points): 12 s on 4 vCPUs (AMD EPYC).", "Our DFT code, r²SCAN DFPT Γ-point phonons, permittivity and Born charges with their ground state (18 atoms, 48 k-points, further k-points of its own for the field's response): 45 s on 16 vCPUs (AMD EPYC).", "pydefect, finite-size charge corrections, 12 runs: 2 to 3 s each on 4 vCPUs (AMD EPYC), summing to 31 s.", "Its runs, timed or not, include those on the perfect crystal, and the semilocal search for the defect's structures."]}}